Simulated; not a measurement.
{"series": "CH2CNHC* → CH2CNC* + H*, on the clean faces of conductors", "what_changes": "the face", "about": "These values are gathered from the members' own records, and the series may have further members that aren't given here. A pair of members is compared in the methods that have both. The methods disagree on it if two put it in opposite orders, each by more than any stated margin, and it's otherwise too close to tell if one is within that margin. Signs are counted likewise. A percentage is null where the mean size is within the margin. Agreement between methods doesn't show that they're right.", "quantities": [{"quantity": "the reaction's energy, in eV", "methods_and_checks": ["Plane-wave PAW DFT. rev-vdW-DF2 made the structures and vibrations, from starts that learned potentials proposed, and r²SCAN+rVV10, optB88-vdW and RPBE are single points on those structures. optB88-vdW is close kin to rev-vdW-DF2, so their agreement shows little, and RPBE has no dispersion, so it binds large fragments too weakly. A star marks what is adsorbed. Each fragment is alone in its cell on a clean face, where a film that grows is crowded and rough. Energies are electronic, with no zero-point energy unless they say so. Against 9 binding energies of H, O and small molecules on Ru, Rh and Ir, derived from measurements, the mean absolute error was 0.33 eV (29% of the mean size) in rev-vdW-DF2, 0.49 (43%) in r²SCAN+rVV10, 0.33 (29%) in optB88-vdW and 0.29 (25%) in RPBE. In rev-vdW-DF2, all of them were too strong. RPBE's error is mostly that of NH₃ and two alkanes, which it binds too weakly or not at all. In rev-vdW-DF2, 7 differences between them of over 0.2 eV (0.61 on average) were 25% off, and 100% had the right sign. So rev-vdW-DF2 missed our pass mark (0.2 eV and 25%, with differences under 50% off and 85% right in sign). Trends between faces are barely tested. No measured case had a halogen, a precursor or a large ligand, or was on Mo or a compound."], "members": [{"member": "Co(0001)", "rev-vdW-DF2": 0.05, "r²SCAN+rVV10": 0.0, "optB88-vdW": 0.04, "RPBE": 0.04}, {"member": "CoSi(100)", "rev-vdW-DF2": -0.2, "r²SCAN+rVV10": -0.21, "optB88-vdW": -0.3, "RPBE": -0.28}, {"member": "Ni(111)", "rev-vdW-DF2": -0.05, "r²SCAN+rVV10": -0.09, "optB88-vdW": -0.06, "RPBE": -0.03}, {"member": "Rh(111)", "rev-vdW-DF2": -0.02, "r²SCAN+rVV10": -0.09, "optB88-vdW": -0.01, "RPBE": -0.02}, {"member": "Ru(0001)", "rev-vdW-DF2": 0.04, "r²SCAN+rVV10": 0.01, "optB88-vdW": 0.05, "RPBE": 0.02}], "agreement": {"margin": 0.05, "all methods but RPBE": {"on_each_member's_sign": {"agree": 1, "disagree": 0, "too_close_to_tell": 4}, "on_each_pair's_order": {"agree": 7, "disagree": 0, "too_close_to_tell": 3}}, "all methods": {"on_each_member's_sign": {"agree": 1, "disagree": 0, "too_close_to_tell": 4}, "on_each_pair's_order": {"agree": 5, "disagree": 0, "too_close_to_tell": 5}}, "r²SCAN+rVV10 against rev-vdW-DF2": {"on_each_member's_sign": {"agree": 1, "disagree": 0, "too_close_to_tell": 4}, "on_each_pair's_order": {"agree": 8, "disagree": 0, "too_close_to_tell": 2}, "mean_difference": -0.04, "mean_absolute_difference_as_percent_of_the_mean_size": 55.6, "mean_absolute_difference_in_changes_between_members_as_percent_of_their_mean_size": 23.7}, "optB88-vdW against rev-vdW-DF2": {"on_each_member's_sign": {"agree": 1, "disagree": 0, "too_close_to_tell": 4}, "on_each_pair's_order": {"agree": 7, "disagree": 0, "too_close_to_tell": 3}, "mean_difference": -0.02, "mean_absolute_difference_as_percent_of_the_mean_size": 38.9, "mean_absolute_difference_in_changes_between_members_as_percent_of_their_mean_size": 40.7}, "RPBE against rev-vdW-DF2": {"on_each_member's_sign": {"agree": 1, "disagree": 0, "too_close_to_tell": 4}, "on_each_pair's_order": {"agree": 6, "disagree": 0, "too_close_to_tell": 4}, "mean_difference": -0.018, "mean_absolute_difference_as_percent_of_the_mean_size": 36.1, "mean_absolute_difference_in_changes_between_members_as_percent_of_their_mean_size": 37.3}}}, {"quantity": "the barrier, as the rise from the reactants to the highest of them, the top and the products, in eV", "methods_and_checks": ["Plane-wave PAW DFT. rev-vdW-DF2 made the structures and vibrations, from starts that learned potentials proposed, and r²SCAN+rVV10, optB88-vdW and RPBE are single points on those structures. optB88-vdW is close kin to rev-vdW-DF2, so their agreement shows little, and RPBE has no dispersion, so it binds large fragments too weakly. A star marks what is adsorbed. Each fragment is alone in its cell on a clean face, where a film that grows is crowded and rough. Energies are electronic, with no zero-point energy unless they say so. Against 15 barriers of small molecules on Ru, Rh, Ir and NiAl, derived from measurements (three are those of functionals that match molecular beams, one of them RPBE), the mean absolute error was 0.41 eV (46% of the mean size) in rev-vdW-DF2, 0.50 (55%) in r²SCAN+rVV10, 0.35 (39%) in optB88-vdW and 0.16 (18%) in RPBE. On average rev-vdW-DF2 put the 7 from the gas 0.56 eV (77%) too low, the 5 splittings on the surface 0.29 eV (31%) too low and the 3 recombinations 0.28 eV (22%) too high. In rev-vdW-DF2, 29 differences between them of over 0.2 eV (0.87 on average) were 58% off, and 86% had the right sign. So rev-vdW-DF2 missed our pass mark (0.2 eV and 25%, with differences under 50% off and 85% right in sign). RPBE met it. Trends between faces are barely tested. No measured case had a halogen, a precursor or a large ligand, or was on Mo or a silicide."], "members": [{"member": "Co(0001)", "rev-vdW-DF2": 1.17, "r²SCAN+rVV10": 1.22, "optB88-vdW": 1.21, "RPBE": 1.2}, {"member": "CoSi(100)", "rev-vdW-DF2": 1.42, "r²SCAN+rVV10": 1.51, "optB88-vdW": 1.4, "RPBE": 1.4}, {"member": "Ni(111)", "rev-vdW-DF2": 1.18, "r²SCAN+rVV10": 1.23, "optB88-vdW": 1.21, "RPBE": 1.22}, {"member": "Rh(111)", "rev-vdW-DF2": 1.29, "r²SCAN+rVV10": 1.34, "optB88-vdW": 1.33, "RPBE": 1.34}, {"member": "Ru(0001)", "rev-vdW-DF2": 1.23, "r²SCAN+rVV10": 1.3, "optB88-vdW": 1.27, "RPBE": 1.25}], "agreement": {"margin": 0.05, "all methods but RPBE": {"on_each_member's_sign": {"agree": 5, "disagree": 0}, "on_each_pair's_order": {"agree": 7, "disagree": 0, "too_close_to_tell": 3}}, "all methods": {"on_each_member's_sign": {"agree": 5, "disagree": 0}, "on_each_pair's_order": {"agree": 6, "disagree": 0, "too_close_to_tell": 4}}, "r²SCAN+rVV10 against rev-vdW-DF2": {"on_each_member's_sign": {"agree": 5, "disagree": 0}, "on_each_pair's_order": {"agree": 7, "disagree": 0, "too_close_to_tell": 3}, "mean_difference": 0.062, "mean_absolute_difference_as_percent_of_the_mean_size": 4.9, "mean_absolute_difference_in_changes_between_members_as_percent_of_their_mean_size": 16.4}, "optB88-vdW against rev-vdW-DF2": {"on_each_member's_sign": {"agree": 5, "disagree": 0}, "on_each_pair's_order": {"agree": 8, "disagree": 0, "too_close_to_tell": 2}, "mean_difference": 0.026, "mean_absolute_difference_as_percent_of_the_mean_size": 2.7, "mean_absolute_difference_in_changes_between_members_as_percent_of_their_mean_size": 21.3}, "RPBE against rev-vdW-DF2": {"on_each_member's_sign": {"agree": 5, "disagree": 0}, "on_each_pair's_order": {"agree": 7, "disagree": 0, "too_close_to_tell": 3}, "mean_difference": 0.024, "mean_absolute_difference_as_percent_of_the_mean_size": 2.5, "mean_absolute_difference_in_changes_between_members_as_percent_of_their_mean_size": 26.2}}}]}